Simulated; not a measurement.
{"formula": "Sc2Ir3Al", "space_group": "Cmmm", "property": "Bader charges", "method": {"name": "r²SCAN, with Bader's analysis of the density", "program": "our DFT code", "known_error": "In our tests on over 100 crystals, our DFT code's and VASP's mean charges of an element differed by 0.01 e in the median, and by about 0.3 e at most, in perchlorates, where our DFT code's match a calculation with all the electrons."}, "notes": ["A Bader charge is not an oxidation state: in a salt it's usually smaller, and in an alloy it also counts how the atoms share the space.", "Our own script averages the atoms' charges, and gives any maximum of the density on a bond between two like atoms of a non-metal or metalloid to those atoms.", "Electrons between the atoms, as in an electride, count as an atom's unless the density has a maximum there.", "The values leave out spin–orbit coupling."], "structure": {"cell": {"a": 4.428, "b": 13.272, "c": 3.159}, "sites": [["Sc", "4i", 0, 0.3357, 0], ["Ir", "2c", 0.5, 0, 0.5], ["Ir", "4j", 0, 0.1609, 0.5], ["Al", "2a", 0, 0, 0]], "relaxed_in": "r²SCAN", "starting_structure": "a calculated one from the Alexandria database"}, "values": {"mean_charges_e": {"Sc": 1.63, "Ir": -1.78, "Al": 2.1}, "mean_basin_volumes_Å3": {"Sc": 9.0, "Ir": 23.2, "Al": 5.3}}, "ground_state": {"method": "r²SCAN", "program": "our DFT code", "energy_above_hull_meV_per_atom": 29, "magnetic_order": "none"}, "run_times": {"this_property": ["Our DFT code, r²SCAN single point with Bader charges (6 atoms, 972 k-points): 19 s on 4 vCPUs (AMD EPYC)."]}}